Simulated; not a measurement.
{"formula": "KInH", "space_group": "R-3m", "property": "relaxed structure and formation energy", "method": {"name": "r²SCAN+rVV10", "program": "dft"}, "notes": ["A learned potential took the relaxation's first steps, and DFT finished it. No distortion of lower symmetry was looked for, except any that an order of spins or orbitals brings, so the crystal may be unstable against one.", "The hull is built from a list of measured and predicted phases of these elements, in the same method. Most of those were relaxed by a learned potential and then loosely by DFT, which in a few left the potential's cell as it was.", "The formation energy leaves out zero-point energy, which matters with so much hydrogen.", "The formation energy is relative to bcc K, fcc In and H₂ molecules.", "Our list of phases has no other structure of this formula, so none was compared."], "caution": "Some of these results are doubtful; see the notes after them.", "structure": {"cell": {"a": 5.085, "c": 20.745}, "sites": [["K", "6c", 0, 0, 0.1002], ["In", "6c", 0, 0, 0.3234], ["H", "6c", 0, 0, 0.231]], "relaxed_in": "r²SCAN+rVV10", "before_relaxation": {"source": "a guess, made by putting other elements into another crystal's structure, and relaxing or resizing it with learned potentials", "space_group": "R-3m", "cell": {"a": 5.08, "c": 20.888}, "sites": [["K", "6c", 0, 0, 0.1017], ["In", "6c", 0, 0, 0.3238], ["H", "6c", 0, 0, 0.2326]]}}, "values": {"formation_energy_eV_per_atom": -0.267, "energy_above_hull_meV_per_atom": 0, "cohesive_energy_eV_per_atom": 2.24, "band_gap_eV": 0.0, "states_at_fermi_level_per_eV_per_atom": 0.013, "unenhanced_sommerfeld_coefficient_mJ_per_K2_per_mol_of_atoms": 0.03, "density_g_per_cm3": 3.32, "volume_Å3_per_atom": 25.81, "magnetic_order": "none", "dimensions_of_bonding": 3, "is_polar": false, "nearest_neighbours_Å": {"In–H": 1.92, "K–H": 2.71}, "neighbours": {"K": "4 H (1 at 2.71 and 3 at 2.94 Å) and 6 In (3 at 3.48 and 3 at 3.72 Å)", "In": "1 H at 1.92 Å, 3 In at 2.96 Å and 6 K (3 at 3.48 and 3 at 3.72 Å)", "H": "1 In at 1.92 Å and 4 K (1 at 2.71 and 3 at 2.94 Å) [HInK₄ trigonal bipyramid]"}, "lowest_mixture_of_other_formulas": [{"formula": "KH", "space_group": "Fm-3m", "share_of_atoms": 0.4, "formation_energy_eV_per_atom": -0.309, "structure_is_from": "the Materials Project"}, {"formula": "KIn4", "space_group": "I4/mmm", "share_of_atoms": 0.333, "formation_energy_eV_per_atom": -0.237, "structure_is_from": "the Materials Project"}, {"formula": "KInH2", "space_group": "Cmcm", "share_of_atoms": 0.267, "formation_energy_eV_per_atom": -0.226, "structure_is_by_analogy": true}], "energy_above_that_mixture_meV_per_atom": -4}, "notes_on_the_results": {"notes": ["The states at the Fermi level are averaged over about 0.1 eV. The mesh of k-points doesn't resolve so few, so they and the Sommerfeld coefficient are only rough.", "The relaxed crystal is itself among the listed phases, one built by analogy with a form of RbInH.", "No moments survive from a start with parallel spins.", "It has no gap, as the valence and conduction bands overlap, by at least 0.03 eV.", "Its bands, in r²SCAN+rVV10, touch or overlap only slightly, and that functional can close a real gap."], "on_the_method": {"known_error": "On compounds with a large volume per atom in our tests, it missed measured formation enthalpies by 0.06 eV per atom and volumes by 1.7% on average. Its competing phases and elements may have used any of our builds. Put on one zero, their energies agreed within 0.13 meV per atom in nine of ten, but about one magnetic run in fifty ended in another state."}}, "run_times": {"relaxation_and_ground_state": ["The learned potential PET-MAD, first guess at the structure, which DFT may not use (6 atoms): 14 s on 4 vCPUs (Intel Xeon).", "r²SCAN+rVV10 single point, 4 runs (6 atoms): from 6 s (196 k-points, light settings) to 12 s (108 k-points, spin-polarised) on 4 vCPUs (Intel Xeon), summing to 38 s.", "r²SCAN+rVV10 relaxation (6 atoms, 256 k-points, 5 steps): 9 s on 16 vCPUs (Intel Xeon).", "r²SCAN+rVV10 single point with band energies, 2 runs (6 atoms, 320 k-points): 6 s (bands at 165 k-points) and 8 s (bands at 529 k-points) on 16 vCPUs (Intel Xeon).", "r²SCAN+rVV10 single point with band energies (6 atoms, 320 k-points, bands at 6 k-points): 8 s on 4 vCPUs (Intel Xeon).", "Together these used 10 vCPU-minutes."]}}